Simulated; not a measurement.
{"formula": "La8Zn2Sn", "space_group": "C2/m", "property": "plasma frequency and Fermi velocity", "method": {"name": "r²SCAN", "program": "The DFT code and BoltzTraP2 26.3.1", "known_error": "In our tests on 28 metals, its plasma frequencies missed the measured ones by 13% in the median and were mostly too high, most of all in the magnets Fe and FeSn, at 1.7 and 2.6 times the measured."}, "notes": ["BoltzTraP2 interpolated the bands from 3958 irreducible k-points. The sums over the Fermi surface are at 300 K, without spin–orbit coupling. The plasma frequency is Drude's, unscreened. All electrons are taken to have one mean free path λ, which isn't calculated. Correlations that make electrons heavier are left out."], "values": {"plasma_frequency_eV": 2.43, "rms_fermi_velocity_1e5_m_per_s": 2.77, "resistivity_times_mean_free_path_1e-16_ohm_m2": 24.5, "lowest_plasma_frequency_eV": 2.01, "highest_plasma_frequency_eV": 2.74, "resistivity_times_mean_free_path_along_best_axis_1e-16_ohm_m2": 18.9, "resistivity_times_mean_free_path_along_worst_axis_1e-16_ohm_m2": 35.4}, "structure": {"cell": {"a": 18.453, "b": 5.045, "c": 8.318, "beta": 116.36}, "sites": [["La", "4i", 0.0887, 0, 0.4622], ["La", "4i", 0.1791, 0, 0.9722], ["La", "4i", 0.3197, 0, 0.7178], ["La", "4i", 0.4635, 0, 0.2406], ["Zn", "4i", 0.3154, 0, 0.3372], ["Sn", "2a", 0, 0, 0]], "relaxed_in": "r²SCAN", "starting_structure": "a calculated one from the Alexandria database"}, "ground_state": {"method": "r²SCAN", "program": "dft", "energy_above_hull_meV_per_atom": 36, "magnetic_order": "none"}, "notes_on_the_results": {"notes": ["The plasma frequency is 2.74 eV along b, 2.48 at 25° from [101] and 2.01 at 19° from [10−1], with a root mean square of 2.43. On their own k-mesh, these sums have 0.93 states per eV and atom at the Fermi level.", "The resistivity times λ is 18.9 × 10⁻¹⁶ Ω m² along b, 24.2 at 21° from [101] and 35.4 at 21° from c, with a harmonic mean of 24.5."]}, "run_times": {"this_property": ["r²SCAN single point with band energies, 11 runs (11 atoms, 135 k-points): from 15 s (bands at 70 k-points) to 80 s (bands at 1,319 k-points) on 16 vCPUs (AMD EPYC), summing to 7.8 min.", "BoltzTraP2, band interpolation and Boltzmann transport, 4 runs (11 atoms, 10 bands): from 3 s (70 irreducible k-points) to 8 s (1,334 irreducible k-points) on 4 vCPUs (AMD EPYC), summing to 18 s.", "BoltzTraP2, band interpolation and Boltzmann transport (11 atoms, 10 bands, 3,958 irreducible k-points): 32 s on 32 vCPUs (AMD EPYC).", "Together these used 2.4 vCPU-hours."]}}